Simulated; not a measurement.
{"formula": "RbNaIrBr6", "space_group": "P312", "property": "refractive index and optical absorption", "method": {"name": "r²SCAN+rVV10 by independent particles, moved to HSE06's gap, without excitons, local fields, phonons or spin–orbit coupling", "program": "dft", "known_error": "We have no test on magnets, and in our tests on 54 other crystals with direct gaps over 1.2 eV, it missed the refractive index measured below the gap by 3% on average."}, "notes": ["Spin–orbit coupling, which is left out, may change the gap and this spectrum.", "The onsets share the error of HSE06's gap. In our one test on a magnet of a 4d or 5d metal HSE06's gap was about 2 eV wider than the measured one, and in 44 magnetic insulators of 3d metals it missed by 0.7 eV on average.", "The remaining notes are on the crystal's structure and ground state.", "The ground state's two gaps alone don't show whether spin–orbit coupling has inverted the bands.", "Without a U, the gap in r²SCAN+rVV10 of a compound with moments on an open d shell can be several times too narrow.", "The magnetic orders were compared without spin–orbit coupling, which is strong on Ir, and can change which is lowest.", "r²SCAN+rVV10 can choose the wrong magnetic order, or give one to a crystal that really has none."], "caution": "Some of these results are doubtful; see the notes after them.", "values": {"refractive_index_at_long_wavelengths": 2.07, "electronic_permittivity": 4.29, "refractive_index_at_589_nm": 1.82, "refractive_index_at_589_nm_by_polarisation": {"across c": 1.94, "along c": 1.56}, "birefringence_at_long_wavelengths": 0.138, "birefringence_at_589_nm": 0.446, "abbe_number": null, "onset_of_direct_absorption_at_1_per_μm_eV": 1.24, "onset_above_band_gap_eV": 0.1, "onset_of_direct_absorption_at_10_per_μm_eV": 1.35, "direct_absorption_at_589_nm_per_μm": 6.0, "efficiency_of_an_ideal_solar_cell_0.5_μm_thick_by_direct_absorption_percent": 27.9}, "structure": {"cell": {"a": 7.113, "c": 7.061}, "sites": [["Rb", "1a", 0, 0, 0], ["Na", "1d", "1/3", "2/3", 0.5], ["Ir", "1f", "2/3", "1/3", 0.5], ["Br", "6l", 0.3868, 0.0447, 0.7031]], "relaxed_in": "r²SCAN+rVV10", "starting_structure": "a calculated one from the Alexandria database"}, "ground_state": {"method": "r²SCAN+rVV10", "program": "dft", "energy_above_hull_meV_per_atom": 104, "magnetic_order": "antiferromagnetic"}, "notes_on_the_results": {"notes": ["Every transition is moved up by 1.00 eV, which makes the least direct gap 1.15 eV, as in HSE06. That is also its band gap.", "The transition across r²SCAN+rVV10's least direct gap is forbidden or nearly so: its Kane energy 2|p|²/m is under 0.01 eV. No transition at that point up to 3.0 eV higher has a mean Kane energy of 1 eV.", "Some polarisation reaches 1 per μm at 1.22 eV, and at 1.37 eV all of them do, a spread of 0.15 eV. By axis, it is first reached at 1.23 eV across c and 1.37 eV along c.", "Up to 8 eV, the mean ε₂, smoothed by 0.1 eV, has 5 peaks, of which the lowest in energy and the most prominent are 2.3 at 1.4 eV, 2.1 at 2.0 eV, 4.6 at 4.7 eV and 9.3 at 6.4 eV.", "Light of 589 nm lies above the direct gap, so the index there is the real part of a complex one, which we haven't tested and which can change fast with the wavelength. The mean index doesn't rise from 656 nm to 486, where it is 2.33 and 1.79, so it has no Abbe number.", "Sunlight (AM1.5G) offers 42.7 mA/cm² above the band gap of 1.15 eV, of which a film 500 nm thick on a mirror, with no reflection at its front, absorbs 35.8. With only the radiative loss of a perfect absorber with that gap, a film's efficiency would be 27.9%. That is as uncertain as the absorption near the edge.", "The shift exceeds the gap that it corrects, so the strength of the absorption near the edge is uncertain. Where that absorption is strong, the index is uncertain too, even at long wavelengths. In a magnet one shift for all transitions is crude, and those within an ion's own shell, which colour many such crystals, are missing. If p, d or f levels of Ir form a band edge, spin–orbit coupling mixes them, which can brighten a weak or forbidden transition, though not one that parity forbids, and can shrink the spread between polarisations.", "The order of its spins splits polarisations that the given structure makes alike, so the spread of the onsets is unsure, and the birefringence may owe something to that order.", "The remaining notes are on the crystal's structure and ground state.", "Spin–orbit coupling takes the ground state's largest spin moment from 0.55 to 0.25 μB."]}, "run_times": {"this_property": ["HSE06 single point with band energies (18 atoms, 12 k-points, bands at 4 k-points, spin-polarised): 3.2 min on 16 vCPUs (Intel Xeon).", "r²SCAN+rVV10 single point with independent-particle optics (18 atoms, 192 k-points, 193 bands, k·p interpolation between the k-points, spin-polarised): 7.1 min on 16 vCPUs (Intel Xeon).", "r²SCAN+rVV10 single point with independent-particle optics (18 atoms, 192 k-points, 1 k-point for the optics, 35 empty bands, spin-polarised): 3.6 min on 16 vCPUs (Intel Xeon).", "Together these used 3.7 vCPU-hours."]}}